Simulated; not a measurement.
{"formula": "MnIrPdAl", "space_group": "I-4m2", "property": "Bader charges", "method": {"name": "r²SCAN, with Bader's analysis of the density", "program": "our DFT code", "known_error": "In our tests on over 100 crystals, our DFT code's and VASP's mean charges of an element differed by 0.01 e in the median, and by about 0.3 e at most, in perchlorates, where our DFT code's match a calculation with all the electrons."}, "notes": ["A Bader charge is not an oxidation state: in a salt it's usually smaller, and in an alloy it also counts how the atoms share the space.", "Our own script averages the atoms' charges, and gives any maximum of the density on a bond between two like atoms of a non-metal or metalloid to those atoms.", "Electrons between the atoms, as in an electride, count as an atom's unless the density has a maximum there.", "The values leave out spin–orbit coupling.", "The remaining notes are on the crystal's structure and ground state.", "r²SCAN can give a metal moments that are too large, or that the real one lacks, and can choose the wrong order."], "caution": "The crystal's structure or ground state is in some doubt; see the notes after the results.", "values": {"mean_charges_e": {"Mn": 0.91, "Ir": -1.97, "Pd": -0.94, "Al": 2.0}, "mean_basin_volumes_Å3": {"Mn": 9.9, "Ir": 23.0, "Pd": 17.7, "Al": 5.6}}, "structure": {"cell": {"a": 4.14, "c": 6.56}, "sites": [["Mn", "2a", 0, 0, 0], ["Ir", "2c", 0, 0.5, 0.25], ["Pd", "2d", 0, 0.5, 0.75], ["Al", "2b", 0, 0, 0.5]], "relaxed_in": "r²SCAN", "starting_structure": "a calculated one from the Alexandria database"}, "ground_state": {"method": "r²SCAN", "program": "our DFT code", "energy_above_hull_meV_per_atom": 44, "magnetic_order": "antiferromagnetic"}, "notes_on_the_results": {"notes": ["The remaining notes are on the crystal's structure and ground state.", "The crystal's relaxation began in space group F-43m with 4 atoms in the primitive cell, and didn't keep that symmetry.", "Against the structure on which the magnetic orders were first compared, the lowest one's relaxation strains the crystal by up to 7.5%."]}, "run_times": {"this_property": ["Our DFT code, r²SCAN single point with Bader charges (8 atoms, 720 k-points, spin-polarised): 28 s on 4 vCPUs (AMD EPYC)."]}}